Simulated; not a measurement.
{"formula": "K3Ta2AsS11", "space_group": "Cc", "property": "relaxed structure and ground state", "method": {"name": "r²SCAN0", "program": "dft", "in_general": "The crystal is relaxed with density functional theory in a plane-wave PAW code, using r²SCAN0, a hybrid of r²SCAN with a quarter of exact exchange, with spin. DFT starts from a learned potential's guess (PET-MAD or PET-OMat) where that lies near the starting structure, and from the starting structure too where the guess goes far. A few collinear magnetic orders are tried wherever a moment survives, and the relaxation keeps the starting symmetry unless such an order lowers it. All this is at 0 K, for perfectly ordered crystals, without zero-point energy, spin–orbit coupling, a Hubbard U or long-range dispersion forces. Here r²SCAN relaxes each crystal first and searches its magnetic orders. r²SCAN0 then relaxes it again on a coarser k-mesh, and its energy is corrected to the usual mesh by the change that r²SCAN shows between the two. In HSE06, where we tested it, that leaves an error of about 2 meV per atom in an insulator, and up to 20 in a metal. Where both functionals give a crystal no moments and a gap of over 0.15 eV, and r²SCAN shows that the coarser mesh displaces its structure, that is corrected in the same way.", "caveats": ["Here k is in the reciprocal axes of the conventional cell. r²SCAN0 is meant for wide gaps. In our tests, those that it put under 5 eV were 0.8 eV too wide on average."]}, "values": {"volume_Å3_per_atom": 25.45, "density_g_per_cm3": 3.48, "formation_energy_eV_per_atom": -1.023, "band_gap_eV": 3.7, "least_direct_gap_eV": 3.78, "magnetic_order": "none"}, "structure": {"cell": {"a": 14.374, "b": 12.708, "c": 9.612, "beta": 99.74}, "sites": [["K", "4a", 0, 0.0655, 0], ["K", "4a", 0.1238, 0.4124, 0.759], ["K", "4a", 0.2477, 0.0693, 0.6571], ["Ta", "4a", 0.2002, 0.2294, 0.2801], ["Ta", "4a", 0.3907, 0.2907, 0.0998], ["As", "4a", 0.4634, 0.149, 0.8371], ["S", "4a", 0.0374, 0.1661, 0.6879], ["S", "4a", 0.0984, 0.3008, 0.0724], ["S", "4a", 0.118, 0.348, 0.4261], ["S", "4a", 0.1338, 0.0806, 0.3316], ["S", "4a", 0.2056, 0.2044, 0.028], ["S", "4a", 0.3033, 0.4533, 0.0382], ["S", "4a", 0.3076, 0.4058, 0.2424], ["S", "4a", 0.3314, 0.251, 0.4784], ["S", "4a", 0.3674, 0.1675, 0.3119], ["S", "4a", 0.4014, 0.3082, 0.8466], ["S", "4a", 0.4098, 0.1001, 0.035]], "relaxed_in": "r²SCAN0", "starting_structure": "a measured one from the Crystallography Open Database", "before_relaxation": {"space_group": "Cc", "cell": {"a": 14.257, "b": 12.415, "c": 9.451, "beta": 100.12}, "sites": [["K", "4a", 0, 0.0671, 0], ["K", "4a", 0.1236, 0.4172, 0.7559], ["K", "4a", 0.2477, 0.0752, 0.6657], ["Ta", "4a", 0.2015, 0.2287, 0.2781], ["Ta", "4a", 0.3895, 0.2894, 0.094], ["As", "4a", 0.4659, 0.1484, 0.8279], ["S", "4a", 0.0386, 0.1686, 0.6828], ["S", "4a", 0.0967, 0.3052, 0.0686], ["S", "4a", 0.1202, 0.3489, 0.4289], ["S", "4a", 0.1321, 0.0787, 0.3321], ["S", "4a", 0.2045, 0.2043, 0.0201], ["S", "4a", 0.3028, 0.4581, 0.035], ["S", "4a", 0.3089, 0.4073, 0.2439], ["S", "4a", 0.336, 0.2475, 0.4804], ["S", "4a", 0.3691, 0.1612, 0.3073], ["S", "4a", 0.3999, 0.3108, 0.8359], ["S", "4a", 0.4057, 0.0947, 0.0237]]}}, "measured": ["Measured at 100 K: a = 14.257 Å, b = 12.415 Å, c = 9.451 Å and β = 100.12° (Bera et al., Journal of the American Chemical Society, 2008; COD 4101693). The relaxed volume is 5.1% larger. In the measured cell, the relaxed fractional coordinates put every atom within 0.14 Å of its measured place."], "notes_on_the_results": {"notes": ["Relaxed K₃Ta₂AsS₁₁: space group Cc, 34 atoms in the primitive cell, 25.45 Å³ per atom, 3.48 g/cm³", "Neighbours: K1 has 10 S at 3.24 to 3.76 Å [2 more S at 4.15 to 4.16 Å]. K2 has 12 S at 3.29 to 4.15 Å and 1 As at 3.94 Å [1 more As at 4.38 Å]. K3 has 7 S at 3.17 to 3.71 Å and 1 As at 3.44 Å [3 more S at 3.99 to 4.09 Å]. Ta1 has 7 S at 2.21 to 2.78 Å [distorted TaS₇ pentagonal bipyramid]. Ta2 has 7 S at 2.21 to 2.85 Å [distorted TaS₇ pentagonal bipyramid]. As has 3 S (1 at 2.22, 1 at 2.24 and 1 at 2.26 Å) and 2 K at 3.44 and 3.94 Å. S1 and S4 have 1 Ta at 2.21 Å and 4 K at 3.17 to 3.45 Å. S2, S6 and S8 have 1 S at 2.04 to 2.07 Å, 1 Ta at 2.44 to 2.46 Å (S–S–Ta 65 to 66°) and 2 K at 3.23 to 3.43 Å. S3 and S11 have 1 As at 2.24 to 2.26 Å, 1 Ta at 2.49 to 2.53 Å (As–S–Ta 91 to 109°) and 2 K at 3.29 to 3.52 Å. S5 has 1 S at 2.07 Å, 2 Ta at 2.46 and 2.85 Å and 3 K (1 at 3.41, 1 at 3.71 and 1 at 3.75 Å). S7 has 1 S at 2.04 Å, 2 Ta at 2.45 and 2.78 Å and 2 K at 3.41 and 3.53 Å. S9 has 1 S at 2.06 Å, 2 Ta at 2.50 and 2.64 Å and 2 K at 3.66 and 3.94 Å. S10 has 1 As at 2.22 Å, 1 Ta at 2.47 Å (As–S–Ta 93°) and 1 K at 3.76 Å. The shortest Ta–Ta distance is 3.57 Å.", "Formation energy: −1.023 eV per atom, from bcc K (space group Im-3m), bcc Ta (space group Im-3m), grey As (space group R-3m) and orthorhombic S₈ (space group Fddd).", "Magnetism: no moments.", "r²SCAN had relaxed the crystal to 25.49 Å³ per atom.", "Band gap (r²SCAN0): 3.70 eV, indirect, from the zone-boundary point k = (1, 0, 0) to a point near k = (0.87, 0, −0.58). At their nearest, the two edges' k-points lie 0.28 Å⁻¹ apart. The least direct gap is 3.78 eV, at a point near k = (0.2, 0.67, −0.3). On this structure r²SCAN's gap is 2.18 eV, and its least direct gap is 2.25 eV. Here k is in the reciprocal axes of the conventional cell. r²SCAN0 is meant for wide gaps. In our tests, those that it put under 5 eV were 0.8 eV too wide on average."]}, "run_times": {"this_calculation": ["The learned potential PET-MAD, first guess at the structure, which DFT may not use (34 atoms): 16 s on 4 vCPUs (AMD EPYC).", "r²SCAN single point, 3 runs (34 atoms): from 14 s (12 k-points, spin-polarised) to 29 s (45 k-points) on 16 vCPUs, summing to 71 s.", "r²SCAN single point (34 atoms, 9 k-points): 27 s on 4 vCPUs (Intel Xeon).", "r²SCAN relaxation (34 atoms, 12 k-points, 7 steps): 33 s on 16 vCPUs (Intel Xeon).", "r²SCAN0 relaxation (34 atoms, 9 k-points, 8 steps): 70 s on 32 vCPUs (AMD EPYC).", "r²SCAN single point with band energies, 3 runs (34 atoms, 12 k-points): from 34 s (bands at 60 k-points) to 63 s (bands at 45 k-points) on 16 vCPUs, summing to 2.3 min.", "r²SCAN0 single point with band energies (34 atoms, 12 k-points, bands at 2 k-points): 52 s on 32 vCPUs (AMD EPYC).", "Together these used 2.2 vCPU-hours."]}}